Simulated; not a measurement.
{"material": "amorphous Hf₄₈Si₂₂Al₂₁La₉ oxide", "family": "amorphous high-κ oxides", "design": {"base": "Hf", "second": "Al", "second_percent": 21, "third": "Si", "third_percent": 22, "fourth": "La", "fourth_percent": 9, "nitrogen": 0}, "nominal_atomic_percent": {"Al": 7.37, "Hf": 16.84, "La": 3.16, "O": 64.91, "Si": 7.72}, "method": "One cell of this glass, which learned potentials quenched from the melt and DFT then relaxed. One cell's values scatter about the glass's. Springs kept the hot anions from pairing. So fast a quench leaves more disorder than a real glass has, and the composition may really crystallise or unmix. VASP then calculated the cells in r²SCAN+rVV10 at one k-point, without spin. A cell counts as relaxed if no force is over 0.15 eV/Å. A learned potential proposes how the ions follow a strain or a field, and directions in which it slides are pinned. That can leave one cell's modulus a fifth too high. The moduli are Voigt's averages, an upper bound. Neighbours are counted within 1.32 times the cation's usual distance to its three nearest anions, and their means are over the cations. The mean bond length averages each kind of bond's median. The formation energy is from the elements' crystals and molecules, whose runs had their own cutoff and k-meshes, with no correction. The electrons' responses are plain r²SCAN's. The spectrum is of independent electrons on a finer mesh, with the empty bands raised by HSE06's shift. Tauc's line is fitted where α is 30,000 to 200,000 per cm, and no gap is given where it ends well below the cells' lowest transitions. The index is at 633 nm, from ε∞ in a finite field, with that spectrum's dispersion.", "check_against_measurements": {"summary": "Against measurements on dense films and bulk glasses of oxides and oxynitrides, this method's mean error, and its root-mean-square error in a change, were: density 1% low and 5% (45 cases); Young's modulus 18% low and 21% (29 cases); index 1% high and 3% (34 cases); dielectric constant κ 3% low and 37% (76 cases); Tauc gap 13% low and 23% (31 cases, and 1 with no value). Over amorphous materials of all sorts, they were 1% high and 2% for 50 bond lengths, and 1% high and 13% for 53 coordination numbers. No formation energy or thermal conductivity was compared.", "properties": {"density": {"bar": "met", "least_change_taken_as_resolved": "12%"}, "Young's modulus": {"bar": "missed, with an error in a change of 21% (23% among films), against a bar of 11% and 64% for predicting no change", "least_change_taken_as_resolved": "26%"}, "refractive index": {"bar": "missed, with an error in a change of 4.1% among films, against a bar of 3.5% and 19% for predicting no change", "least_change_taken_as_resolved": "7%"}, "dielectric constant κ": {"bar": "missed, with an error in a change of 37% (45% among films), against a bar of 15% and 90% for predicting no change", "least_change_taken_as_resolved": "57%"}, "Tauc gap": {"bar": "missed, with an error in a change of 23%, against a bar of 9% and 39% for predicting no change", "least_change_taken_as_resolved": "26%"}, "mean bond length": {"bar": "missed, with an error in a change of 2.7% among films, against a bar of 2% and 22% for predicting no change", "least_change_taken_as_resolved": "4%"}, "mean coordination number": {"bar": "missed, with an error in a change of 13% (15% among films), against a bar of 10% and 69% for predicting no change", "least_change_taken_as_resolved": "17%"}}}, "atoms_in_the_cell": {"Al": 7, "Hf": 17, "La": 3, "O": 65, "Si": 8}, "density_g_per_cm3": 6.204, "youngs_modulus_gpa": 103.647, "mean_coordination": 5.4, "mean_bond_length_angstrom": 2.003, "formation_energy_ev_per_atom": -3.441, "static_dielectric_constant": 11.9, "refractive_index": 1.848, "tauc_gap_ev": 6.017, "bulk_modulus_gpa": 85.177, "shear_modulus_gpa": 39.95, "electronic_dielectric_constant": 3.341, "hse06_gap_between_levels_at_gamma_ev": 5.606, "failures": [], "structure_from_the_learned_potential": {"cubic_cell_side_angstrom": 10.951, "positions_angstrom": {"Al": [[0.549, 7.546, 8.234], [0.973, 4.634, 0.944], [3.962, 3.448, 6.23], [8.727, 10.852, 0.419], [8.052, 5.532, 7.973], [5.377, 7.224, 9.235], [7.817, 1.354, 3.873]], "Hf": [[6.704, 8.966, 3.917], [1.814, 10.699, 9.511], [8.061, 8.188, 9.592], [3.698, 3.185, 1.336], [9.806, 5.463, 10.171], [1.847, 7.451, 0.075], [5.376, 10.346, 10.672], [5.862, 6.652, 6.064], [10.126, 10.696, 3.889], [4.524, 0.943, 3.973], [2.17, 10.667, 1.737], [6.013, 3.74, 3.406], [7.501, 6.4, 1.436], [2.168, 5.62, 6.495], [10.804, 1.96, 1.553], [10.193, 8.121, 1.922], [3.921, 6.306, 3.624]], "La": [[9.768, 7.079, 5.385], [0.66, 2.891, 8.026], [7.291, 2.806, 10.712]], "O": [[3.947, 4.381, 2.895], [9.411, 1.621, 3.136], [5.009, 7.776, 4.546], [2.278, 4.661, 8.518], [5.592, 10.444, 4.587], [0.11, 3.94, 10.461], [6.726, 6.639, 8.036], [5.498, 6.551, 1.901], [1.121, 8.909, 1.354], [4.242, 5.279, 6.35], [9.754, 2.991, 6.759], [2.303, 7.429, 7.707], [0.996, 0.677, 0.266], [3.229, 0.843, 5.562], [2.168, 3.608, 6.216], [0.609, 6.491, 9.675], [7.474, 7.845, 5.417], [3.332, 9.873, 8.412], [4.646, 5.623, 9.321], [9.556, 6.35, 2.926], [2.235, 6.273, 4.623], [7.816, 4.572, 2.859], [8.926, 9.848, 9.958], [8.548, 4.274, 9.025], [0.753, 0.663, 2.856], [6.992, 0.274, 0.452], [10.477, 3.981, 2.104], [9.205, 6.815, 8.542], [8.049, 10.546, 3.916], [0.909, 10.502, 5.397], [3.3, 10.442, 0.053], [7.699, 2.792, 4.957], [4.055, 7.757, 10.612], [5.817, 5.448, 4.412], [1.693, 3.108, 1.48], [9.147, 7.334, 0.238], [6.167, 9.043, 9.397], [5.747, 3.531, 1.305], [10.468, 8.692, 3.841], [9.791, 4.463, 4.613], [8.021, 5.072, 6.3], [4.801, 2.805, 4.833], [3.692, 1.334, 2.073], [2.956, 10.253, 3.59], [4.678, 2.807, 7.678], [0.546, 6.363, 1.236], [2.637, 5.258, 0.186], [3.019, 9.098, 5.917], [3.882, 3.31, 10.165], [4.769, 7.838, 7.487], [9.64, 10.097, 1.74], [1.113, 8.819, 9.601], [3.22, 7.443, 2.017], [10.715, 8.775, 7.13], [9.26, 1.611, 0.301], [7.849, 8.112, 2.438], [8.412, 4.838, 0.518], [6.707, 6.993, 10.614], [0.257, 6.134, 6.938], [2.611, 1.559, 8.841], [6.309, 1.699, 3.095], [5.235, 1.218, 9.712], [9.569, 10.87, 5.9], [0.453, 0.287, 7.973], [5.314, 9.187, 1.506]], "Si": [[4.114, 2.109, 8.977], [3.371, 8.637, 7.411], [9.426, 4.743, 3.052], [8.809, 3.704, 5.718], [4.618, 7.754, 1.215], [2.526, 10.414, 5.162], [3.34, 4.838, 9.685], [10.827, 10.358, 6.741]]}}, "structure_relaxed_by_dft": {"cubic_cell_side_angstrom": 10.95, "positions_angstrom": {"Al": [[0.563, 7.546, 8.238], [0.97, 4.625, 0.942], [3.958, 3.452, 6.22], [8.723, 10.846, 0.423], [8.066, 5.544, 7.971], [5.386, 7.235, 9.231], [7.805, 1.349, 3.876]], "Hf": [[6.702, 8.97, 3.901], [1.817, 10.698, 9.52], [8.06, 8.186, 9.588], [3.691, 3.194, 1.33], [9.816, 5.482, 10.18], [1.851, 7.456, 0.084], [5.368, 10.337, 10.674], [5.886, 6.655, 6.059], [10.125, 10.693, 3.887], [4.52, 0.95, 3.97], [2.176, 10.661, 1.749], [5.996, 3.746, 3.399], [7.502, 6.397, 1.443], [2.176, 5.626, 6.497], [10.813, 1.951, 1.557], [10.187, 8.115, 1.918], [3.922, 6.31, 3.629]], "La": [[9.772, 7.079, 5.386], [0.661, 2.886, 8.029], [7.313, 2.807, 10.715]], "O": [[3.936, 4.392, 2.89], [9.398, 1.617, 3.131], [5.012, 7.778, 4.556], [2.284, 4.662, 8.511], [5.582, 10.442, 4.573], [0.114, 3.941, 10.449], [6.744, 6.655, 8.037], [5.5, 6.549, 1.913], [1.118, 8.905, 1.355], [4.244, 5.285, 6.333], [9.746, 3.01, 6.77], [2.316, 7.422, 7.718], [1.004, 0.676, 0.272], [3.225, 0.844, 5.568], [2.165, 3.613, 6.215], [0.617, 6.495, 9.679], [7.493, 7.844, 5.4], [3.343, 9.871, 8.428], [4.646, 5.637, 9.317], [9.509, 6.343, 2.89], [2.227, 6.287, 4.624], [7.806, 4.539, 2.852], [8.929, 9.845, 9.959], [8.555, 4.294, 9.034], [0.757, 0.662, 2.862], [6.989, 0.26, 0.456], [10.483, 3.975, 2.102], [9.215, 6.819, 8.542], [8.044, 10.54, 3.916], [0.908, 10.492, 5.394], [3.296, 10.43, 0.064], [7.692, 2.784, 4.963], [4.056, 7.765, 10.608], [5.826, 5.457, 4.407], [1.69, 3.099, 1.47], [9.139, 7.335, 0.239], [6.165, 9.039, 9.405], [5.737, 3.526, 1.299], [10.452, 8.685, 3.837], [9.777, 4.469, 4.605], [8.007, 5.075, 6.302], [4.788, 2.811, 4.824], [3.687, 1.342, 2.071], [2.949, 10.242, 3.593], [4.675, 2.808, 7.668], [0.53, 6.351, 1.226], [2.639, 5.258, 0.188], [3.015, 9.094, 5.93], [3.878, 3.312, 10.158], [4.783, 7.836, 7.485], [9.647, 10.099, 1.736], [1.127, 8.818, 9.599], [3.216, 7.438, 2.013], [10.73, 8.766, 7.127], [9.264, 1.602, 0.301], [7.844, 8.13, 2.416], [8.43, 4.837, 0.534], [6.702, 6.99, 10.619], [0.262, 6.131, 6.948], [2.608, 1.556, 8.843], [6.301, 1.7, 3.096], [5.219, 1.205, 9.715], [9.563, 10.87, 5.903], [0.453, 0.281, 7.978], [5.315, 9.183, 1.524]], "Si": [[4.114, 2.111, 8.971], [3.383, 8.635, 7.421], [9.413, 4.73, 3.035], [8.798, 3.708, 5.716], [4.621, 7.748, 1.216], [2.528, 10.408, 5.168], [3.344, 4.843, 9.681], [10.825, 10.353, 6.74]]}}, "run_times": ["melt and quench on the learned potential PET-MAD-S 1.6 (with VASP's single points, to correct its pressure), 6 runs (100 to 102 atoms): 6,042 to 7,813 s each on 4 vCPUs (AMD EPYC, Intel Xeon).", "r²SCAN+rVV10 relaxation in VASP, 6 runs (100 to 102 atoms): 386 to 1,199 s each on 16 vCPUs (AMD EPYC, Intel Xeon).", "r²SCAN response to a field in VASP, 4 runs (100 to 102 atoms): 1,873 to 2,863 s each on 16 vCPUs (AMD EPYC).", "r²SCAN+rVV10 force constants in VASP, 4 runs (100 to 102 atoms): 563 to 1,161 s each on 16 vCPUs (AMD EPYC, Intel Xeon).", "r²SCAN+rVV10 elastic constants in VASP, 5 runs (100 to 102 atoms): 1,410 to 3,441 s each on 16 vCPUs (AMD EPYC).", "HSE06 levels in VASP, 4 runs (100 to 102 atoms): 271 to 434 s each on 16 vCPUs (AMD EPYC).", "r²SCAN optical spectrum in VASP, 4 runs (100 to 102 atoms): 704 to 920 s each on 16 vCPUs (AMD EPYC, Intel Xeon).", "r²SCAN+rVV10 elastic constants in VASP, with no result: 1,547 s on 16 vCPUs (Intel Xeon)."]}